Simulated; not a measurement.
{"formula": "Na3Co2SbO6", "space_group": "C2/m", "property": "band gap", "method": {"name": "HSE06, without phonons or spin–orbit coupling, but for the values that name the coupling", "program": "dft", "known_error": "In our tests on 44 magnetic insulators of 3d metals, HSE06 missed the measured gap, mostly an edge of absorption, by 0.7 eV on average, and was usually too wide."}, "notes": ["The least direct gap is taken within one spin.", "Excitations within a partly filled d shell can absorb light far below this gap.", "That is with the moments along c, and is only an estimate, since a magnet's band edges may be other states in the two methods.", "Coordinates of k are in the reciprocal axes of the conventional cell.", "The remaining notes are on the crystal's structure and ground state.", "r²SCAN+U can choose the wrong magnetic order, or give one to a crystal that really has none."], "caution": "The crystal's structure or ground state is in some doubt; see the notes after the results.", "structure": {"cell": {"a": 5.376, "b": 9.295, "c": 5.617, "beta": 108.65}, "sites": [["Na", "2a", 0, 0, 0], ["Na", "4g", 0, 0.3261, 0], ["Co", "4h", 0, 0.1662, 0.5], ["Sb", "2d", 0, 0.5, 0.5], ["O", "4i", 0.2546, 0, 0.7052], ["O", "8j", 0.2259, 0.3426, 0.7061]], "relaxed_in": "r²SCAN+U (U = 2.3 eV on Co)", "starting_structure": "a calculated one from the Materials Project"}, "values": {"band_gap_eV": 2.99, "gap_type": "indirect", "valence_top_at": "zone-boundary point k = (0.5, 0.5, 0)", "conduction_bottom_at": "Γ", "least_direct_gap_eV": 3.19, "least_direct_gap_at": "Γ", "band_gap_with_spin_orbit_eV": 2.99, "sizes_of_the_largest_moments_within_atomic_spheres_μB": {"Co": 2.64}}, "measured": ["Measured: ordered moment 1.79 μB (for Co, 1.5 K, neutron powder diffraction)."], "ground_state": {"method": "r²SCAN+U", "program": "dft", "energy_above_hull_meV_per_atom": 0, "band_gap_eV": 2.25, "band_gap_with_spin_orbit_eV": 2.25, "magnetic_order": "ferromagnetic", "kind_of_order_is_decided_in_this_method": false}, "notes_on_the_results": {"notes": ["Both edges belong to the minority spin.", "Spin–orbit coupling doesn't change the gap in r²SCAN+U on this structure, and so is taken not to change HSE06's.", "The remaining notes are on the crystal's structure and ground state.", "The magnetic order is undecided, since the lowest states are too close to rank with confidence.", "The gap depends on the order: in r²SCAN+U and on the same k-points, another state, with opposed spins and no net moment, has a gap that is 0.05 eV wider."]}, "run_times": {"this_property": ["HSE06 single point with band energies (12 atoms, 63 k-points, bands at 5 k-points, spin-polarised): 55 s on 16 vCPUs (AMD EPYC)."]}}